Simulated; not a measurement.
{"series": "Guests making the same hops into vacancies of amorphous TaB₂, in which only the guest changes", "guest": "Pt", "host": "amorphous TaB₂", "what": "One Pt atom on a site of Ta, hopping into a vacancy of that site's element beside it. A real glass needn't diffuse by vacancies, which can close up, above all when it's warm.", "method": "Plane-wave PAW DFT in our DFT code, in neutral cells at the host's own lattice, with a Gaussian smearing of 0.1 eV and no vibrational terms. r²SCAN relaxed the atoms to about 0.025 eV/Å, and ran climbing-image elastic bands to 0.06, at the one k-point (¼, ¼, ¼) and without the program's default test that a top has only one unstable direction. Its energies are single points with a search for lower electronic states, on a shifted 2×2×2 mesh, with a smooth cutoff centred on 570 eV, and are extrapolated to no smearing. PBEsol and RPBE have the same structures, scaled to the host's volume in that functional, with no relaxation or search of their own, so a very low barrier can come out negative. They start from r²SCAN's state, or for a foreign guest from V to Ni afresh, with a moment on it.", "search": "The learned potential PET-MAD-S 1.6 tried 24 random vacancies, each with up to three of its nearest like atoms. 24 stayed open at both ends of a hop with a barrier, and each took its easiest such hop. r²SCAN ran 12 of them for the host's own atom, and these are among those that it confirmed. So they aren't a fair sample of all its sites, and probably favour that atom over a guest. A guest starts from that atom's band. The potential also relaxed three bowed paths for it, and r²SCAN ran the lowest that went another way, if that was about as low. Other neighbours' hops, and the vacancy's way back round the guest, weren't tried.", "definitions": "The substitution energy is that of exchanging a host atom for the guest, with both elements as reservoirs. It and the binding count from any lower state to which the host relaxed once its atom was put back (host_settled_by_eV). A vacancy's formation energy is against its own element too. The binding is positive where the guest makes the vacancy cheaper to form. The barrier is the path's top over its start. The activation over the host's own atom is the guest's barrier, less that atom's on the same hop and less the binding. An element's reference is its crystal, relaxed in each functional: face-centred cubic Pt; body-centred cubic Ta. A rate is (kT/h) exp(−barrier/kT), with that prefactor assumed, for a guest that is already at the start. It ignores the hop back, and so is no rate of diffusion. Neighbours lie within 0.45 Å of the sum of the two covalent radii. Charges and volumes are Bader's, and are null where the program warned of unstable basins at or beside the guest, and for Be, whose charges proved erratic. Moments are Hirshfeld's, and in a host that is otherwise no magnet a small one on the cell alone may be an artefact. atoms_near lists those within 3.6 Å of the guest, by their x, y and z from it in Å. band is at the one k-point, and gives each image's distance of the guest from its start in Å, and its energy in eV. Of the other bands, an unfinished one was usually stopped as too high, so its top is no saddle, and one to no well ends under 0.05 eV below its top. band's_warnings are the program's own codes. estimated_change_at_a_relaxed_volume_eV comes from the pressures and the bulk modulus, and isn't included in any value.", "lab_check": "This sort of host hasn't been checked. In metallic glasses, changes between guests in the main method's mean activation over the host's own atom missed those in measured activation energies of diffusion by 105% of their size.", "known_errors": "Sites differ, and one guest's barriers in one host scatter by a median 60% of their mean. A missed path leaves a barrier too high. Twice as many bowed paths from another seed moved 48 barriers by a mean of 0.000 eV (0.0% of their mean size). Going from the one k-point to the mesh moved 1309 barriers of voids and vacancies by a mean of 0.05 eV (5% of their mean size), and a 3×3×3 mesh then moved 16 voids' barriers by a mean of 0.02 eV (1% of their mean size). VASP's r²SCAN, on the same structures, differed from 23 barriers by a mean of 0.005 eV (0.5% of their mean size). The test of a top's order left 13 voids' barriers unchanged, 12 of them in metallic glasses. Three more, in trial cells of nitrides, gave no comparison, as the repeat found a lower start. No larger cell was tried.", "the_host": {"cells": "3 periodic cells with no surface, chosen from four or five for a low energy and no strong Bragg peak, though so small a cell can be partly ordered or demixed. Learned potentials quenched them from the melt (NEP89, under 1 GPa, at about 40 K/ps). The learned PET-MAD-S 1.6 annealed each briefly and kept whichever of 520 or more local disturbances, swaps of unlike atoms among them, lowered it, and r²SCAN relaxed it to about zero stress. Such a glass can still settle further, and a deposited film can be more porous, less pure or crystalline.", "atoms_in_a_cell": {"B": 80, "Ta": 40}, "in_r²SCAN_without_spin": {"density_g_cm3": 11.28, "one_cell's_rough_bulk_modulus_GPa": 250, "states_at_the_Fermi_level_per_eV_and_atom": 0.24, "mean_Bader_charges_e": {"B": -0.72, "Ta": 1.44}}}, "over_the_hops": {"on_Ta_sites": {"substitution_energy_eV": {"count": 4, "mean": {"r²SCAN": 1.82, "PBEsol": 1.87, "RPBE": 1.7}, "r²SCAN's_range": [1.1, 2.28], "r²SCAN's_standard_error": 0.26, "methods'_agreement_beyond_0.05_eV": {"on_each_member's_sign": {"agree": 4, "disagree": 0}, "on_each_pair's_order": {"agree": 6, "disagree": 0}}}, "binding_to_the_vacancy_eV": {"count": 2, "mean": {"r²SCAN": 0.19, "PBEsol": 0.19, "RPBE": 0.19}, "r²SCAN's_range": [-0.05, 0.44], "r²SCAN's_standard_error": 0.25, "methods'_agreement_beyond_0.05_eV": {"on_each_member's_sign": {"agree": 1, "disagree": 0, "too_close_to_tell": 1}, "on_each_pair's_order": {"agree": 1, "disagree": 0}}}, "barrier_eV": {"count": 3, "mean": {"r²SCAN": 0.59, "PBEsol": 0.65, "RPBE": 0.56}, "r²SCAN's_range": [0.39, 0.82], "r²SCAN's_standard_error": 0.12, "methods'_agreement_beyond_0.05_eV": {"on_each_member's_sign": {"agree": 3, "disagree": 0}, "on_each_pair's_order": {"agree": 3, "disagree": 0}}}, "activation_over_the_host's_own_atom_eV": {"count": 2, "mean": {"r²SCAN": -1.8, "PBEsol": -1.81, "RPBE": -1.76}, "r²SCAN's_range": [-1.82, -1.79], "r²SCAN's_standard_error": 0.01, "methods'_agreement_beyond_0.05_eV": {"on_each_member's_sign": {"agree": 2, "disagree": 0}, "on_each_pair's_order": {"agree": 0, "disagree": 0, "too_close_to_tell": 1}}}}}, "hops": [{"hop": 1, "cell": 1, "between_sites_of": "Ta", "no_barrier": "From both sites the guest relaxed to within 1 Å of one place, so it makes no hop between them.", "no_binding": "The guest's places with and without the vacancy are 1.6 Å apart, so the difference between two sites might count as binding.", "doubts": ["At the start, the guest lies over 1 Å from its place in the hop of the host's own atom."], "substitution_energy_eV": {"r²SCAN": 2.28, "PBEsol": 2.45, "RPBE": 2.14}, "barrier_of_the_host's_own_atom_eV": {"r²SCAN": 1.9, "PBEsol": 2.16, "RPBE": 1.85}, "vacancy's_formation_energy_with_no_guest_eV": {"r²SCAN": 2.58, "PBEsol": 2.85, "RPBE": 2.42}, "in_r²SCAN": {"with_no_vacancy": {"distance_from_the_site_Å": 0.8, "neighbours": {"B": {"count": 4, "shortest_Å": 2.11, "mean_Å": 2.29}, "Ta": {"count": 6, "shortest_Å": 2.71, "mean_Å": 2.95}}, "charge_e": -0.71, "volume_Å³": 18.5, "moment_μB": 0.0}, "at_the_start": {"neighbours": {"B": {"count": 6, "shortest_Å": 2.12, "mean_Å": 2.29}, "Ta": {"count": 5, "shortest_Å": 2.79, "mean_Å": 3.14}}, "charge_e": -0.53, "volume_Å³": 20.0, "moment_μB": 0.0, "atoms_near": "B -0.39 2.08 -0.11; B -1.22 -1.56 -1.07; B 0.04 -2.27 -0.06; B -2.01 1.09 -0.08; B 0.97 -1.70 1.24; B 1.32 2.14 0.29; Ta -1.39 0.35 -2.40; Ta 1.83 0.26 2.21; B -1.71 -2.49 0.30; Ta 0.98 2.05 -2.06; B -1.68 2.43 -1.15; B 2.66 -1.51 0.88; B 0.27 -1.55 2.83; B 2.79 1.63 -0.44; Ta -1.68 2.46 1.76; Ta 0.46 -2.20 -2.70"}}}, {"hop": 2, "cell": 1, "between_sites_of": "Ta", "barrier_eV": {"r²SCAN": 0.55, "PBEsol": 0.61, "RPBE": 0.54}, "end_over_start_eV": {"r²SCAN": -0.36, "PBEsol": -0.5, "RPBE": -0.34}, "substitution_energy_eV": {"r²SCAN": 2.12, "PBEsol": 2.13, "RPBE": 1.97}, "binding_to_the_vacancy_eV": {"r²SCAN": -0.05, "PBEsol": -0.09, "RPBE": -0.05}, "activation_over_the_host's_own_atom_eV": {"r²SCAN": -1.79, "PBEsol": -1.78, "RPBE": -1.73}, "barrier_of_the_host's_own_atom_eV": {"r²SCAN": 2.4, "PBEsol": 2.49, "RPBE": 2.32}, "vacancy's_formation_energy_with_no_guest_eV": {"r²SCAN": 2.22, "PBEsol": 2.64, "RPBE": 2.1}, "log10_of_the_hop's_rate_per_s": {"100 °C": {"r²SCAN": 5.4, "PBEsol": 4.6, "RPBE": 5.5, "spread": 0.9}, "400 °C": {"r²SCAN": 9.0, "PBEsol": 8.5, "RPBE": 9.1, "spread": 0.6}}, "in_r²SCAN": {"with_no_vacancy": {"distance_from_the_site_Å": 0.8, "neighbours": {"B": {"count": 7, "shortest_Å": 2.12, "mean_Å": 2.32}, "Ta": {"count": 6, "shortest_Å": 2.85, "mean_Å": 3.03}}, "charge_e": -0.57, "volume_Å³": 16.9, "moment_μB": 0.0}, "at_the_start": {"neighbours": {"B": {"count": 6, "shortest_Å": 2.13, "mean_Å": 2.34}, "Ta": {"count": 5, "shortest_Å": 2.81, "mean_Å": 2.96}}, "charge_e": -0.53, "volume_Å³": 17.4, "moment_μB": 0.0, "atoms_near": "B 0.41 -1.76 -1.13; B -2.02 0.81 0.19; B -1.75 -0.36 1.49; B 1.92 -0.87 -0.99; B -0.36 -1.25 2.11; B 0.76 0.05 2.51; B 1.43 1.37 1.85; B 1.48 2.26 0.52; Ta -1.83 -1.14 -1.80; B 0.77 2.70 -0.87; Ta -1.22 2.07 -1.72; Ta 1.74 -1.94 1.47; Ta -1.36 -2.61 0.60; Ta 0.68 -0.23 -2.97; B -0.98 0.11 2.91; B 1.41 1.80 -2.13; B 2.64 0.57 -1.74; B 0.82 -3.26 -0.29; B -2.34 2.44 0.43; B 2.96 1.51 1.04; B -3.29 0.68 -1.08"}, "at_the_top": {"neighbours": {"B": {"count": 6, "shortest_Å": 2.1, "mean_Å": 2.23}, "Ta": {"count": 4, "shortest_Å": 2.79, "mean_Å": 3.26}}, "charge_e": -0.27, "volume_Å³": 17.8, "moment_μB": 0.0, "atoms_near": "B -2.07 -0.13 -0.32; B 1.68 1.38 0.06; B 1.61 0.41 1.40; B 0.81 1.63 -1.29; B -1.68 -1.32 0.93; B 0.84 -0.93 1.98; B -0.94 -0.87 2.41; B -0.32 -2.21 1.60; Ta -1.24 1.18 -2.21; B -2.41 1.49 -0.08; B 0.41 -2.61 -1.43; B 1.46 0.83 -2.62; B 1.99 -1.88 -1.50; B 3.11 0.59 0.58; B 1.25 3.01 -0.39; Ta 0.12 0.97 3.21; Ta -1.74 -1.99 -2.18; B 2.67 -0.40 -2.20; Ta 1.73 -2.88 0.91; Ta -2.79 0.52 2.21"}, "moving_most_across_the_top": "the guest", "at_the_end": {"neighbours": {"B": {"count": 5, "shortest_Å": 2.15, "mean_Å": 2.21}, "Ta": {"count": 4, "shortest_Å": 2.71, "mean_Å": 2.86}}, "charge_e": -0.76, "volume_Å³": 17.8, "moment_μB": 0.0}, "jump_Å": 2.93, "neighbours_left_behind": 9, "other_atoms_that_moved_over_1_Å": ["B 1.2", "B 1.1"], "band": [[0.0, 0.0], [0.5, 0.23], [1.1, 0.5], [1.7, 0.21], [1.7, 0.25], [2.0, 0.11], [2.6, 0.05], [2.9, -0.24]], "other_bands'_tops_eV": ["0.50"], "moved_with_spin": false, "rise_in_the_cell's_pressure_from_start_to_top_GPa": 0.3, "estimated_change_at_a_relaxed_volume_eV": {"barrier": 0.0}}, "notes_on_the_results": {"doubts": ["At the end, a host atom lies over 1 Å from its place in the hop of the host's own atom."]}}, {"hop": 3, "cell": 2, "between_sites_of": "Ta", "barrier_eV": {"r²SCAN": 0.82, "PBEsol": 0.89, "RPBE": 0.78}, "end_over_start_eV": {"r²SCAN": 0.34, "PBEsol": 0.46, "RPBE": 0.33}, "substitution_energy_eV": {"r²SCAN": 1.75, "PBEsol": 1.81, "RPBE": 1.65}, "binding_to_the_vacancy_eV": {"r²SCAN": 0.44, "PBEsol": 0.48, "RPBE": 0.43}, "activation_over_the_host's_own_atom_eV": {"r²SCAN": -1.82, "PBEsol": -1.85, "RPBE": -1.79}, "barrier_of_the_host's_own_atom_eV": {"r²SCAN": 2.2, "PBEsol": 2.27, "RPBE": 2.14}, "vacancy's_formation_energy_with_no_guest_eV": {"r²SCAN": 2.17, "PBEsol": 2.62, "RPBE": 2.06}, "log10_of_the_hop's_rate_per_s": {"100 °C": {"r²SCAN": 1.8, "PBEsol": 0.8, "RPBE": 2.4, "spread": 1.6}, "400 °C": {"r²SCAN": 7.0, "PBEsol": 6.5, "RPBE": 7.3, "spread": 0.8}}, "in_r²SCAN": {"with_no_vacancy": {"distance_from_the_site_Å": 0.6, "neighbours": {"B": {"count": 5, "shortest_Å": 2.08, "mean_Å": 2.23}, "Ta": {"count": 6, "shortest_Å": 2.69, "mean_Å": 2.99}}, "charge_e": -0.67, "volume_Å³": 17.1, "moment_μB": 0.0}, "at_the_start": {"neighbours": {"B": {"count": 7, "shortest_Å": 2.18, "mean_Å": 2.33}, "Ta": {"count": 4, "shortest_Å": 2.73, "mean_Å": 3.02}}, "charge_e": -0.41, "volume_Å³": 17.8, "moment_μB": 0.0, "atoms_near": "B -0.23 -1.74 1.29; B -1.72 -0.01 -1.42; B -0.51 1.34 1.79; B 1.95 0.39 -1.17; B -1.09 -0.40 2.05; B 1.25 1.63 1.32; B 2.35 0.53 0.61; B 0.98 1.78 -1.80; Ta 0.37 -0.46 -2.67; Ta -2.33 -1.76 0.40; Ta 1.41 -0.36 2.57; B -1.61 -1.68 -2.02; B -1.63 2.52 1.18; B -0.27 -2.83 -1.83; B 0.31 3.24 -0.93; B 2.46 -0.97 -2.19; B 3.13 -0.87 1.11; Ta -1.28 2.23 -2.28; B -3.05 1.05 -1.31; B 0.94 -2.71 2.01; Ta -3.05 0.86 1.59"}, "at_the_top": {"neighbours": {"B": {"count": 7, "shortest_Å": 2.08, "mean_Å": 2.39}, "Ta": {"count": 4, "shortest_Å": 2.62, "mean_Å": 2.99}}, "charge_e": -0.42, "volume_Å³": 18.1, "moment_μB": 0.0, "atoms_near": "B -0.56 -0.87 1.80; B 1.66 1.30 -0.85; B -1.89 0.91 -1.05; B -0.46 -1.93 -1.36; B 1.92 1.32 0.89; B -1.81 -0.74 -1.57; B 2.07 -0.20 -1.58; Ta 0.20 0.44 -2.58; B -1.38 0.52 2.42; Ta -2.61 -0.84 0.81; Ta 1.03 0.57 2.84; B 0.67 -1.82 2.47; B 0.72 2.68 -1.49; B -0.70 2.19 2.18; B 1.02 2.53 1.70; B 2.86 0.02 1.50; Ta -0.90 -3.10 1.08; B 2.25 -1.42 2.12; B 0.47 -3.35 -0.89; B -2.09 0.52 -2.78"}, "moving_most_across_the_top": "the guest", "at_the_end": {"neighbours": {"B": {"count": 5, "shortest_Å": 2.07, "mean_Å": 2.24}, "Ta": {"count": 6, "shortest_Å": 2.7, "mean_Å": 3.12}}, "charge_e": -0.61, "volume_Å³": 18.0, "moment_μB": 0.0}, "jump_Å": 2.39, "neighbours_left_behind": 7, "other_atoms_that_moved_over_1_Å": [], "band": [[0.0, 0.0], [0.2, 0.13], [0.6, 0.52], [1.0, 0.73], [1.4, 0.63], [1.6, 0.57], [2.0, 0.5], [2.4, 0.37]], "moved_with_spin": false, "rise_in_the_cell's_pressure_from_start_to_top_GPa": 0.46, "estimated_change_at_a_relaxed_volume_eV": {"barrier": 0.01}}}, {"hop": 4, "cell": 3, "between_sites_of": "Ta", "no_binding": "The guest's places with and without the vacancy are 1.3 Å apart, so the difference between two sites might count as binding.", "barrier_eV": {"r²SCAN": 0.39, "PBEsol": 0.46, "RPBE": 0.36}, "end_over_start_eV": {"r²SCAN": -0.43, "PBEsol": -0.47, "RPBE": -0.43}, "substitution_energy_eV": {"r²SCAN": 1.1, "PBEsol": 1.09, "RPBE": 1.06}, "barrier_of_the_host's_own_atom_eV": {"r²SCAN": 1.09, "PBEsol": 0.97, "RPBE": 1.02}, "vacancy's_formation_energy_with_no_guest_eV": {"r²SCAN": 2.67, "PBEsol": 2.96, "RPBE": 2.54}, "log10_of_the_hop's_rate_per_s": {"100 °C": {"r²SCAN": 7.6, "PBEsol": 6.7, "RPBE": 8.0, "spread": 1.3}, "400 °C": {"r²SCAN": 10.2, "PBEsol": 9.7, "RPBE": 10.4, "spread": 0.7}}, "in_r²SCAN": {"with_no_vacancy": {"distance_from_the_site_Å": 0.9, "neighbours": {"B": {"count": 7, "shortest_Å": 2.18, "mean_Å": 2.27}, "Ta": {"count": 4, "shortest_Å": 2.73, "mean_Å": 2.82}}, "charge_e": -0.72, "volume_Å³": 16.4, "moment_μB": 0.0}, "at_the_start": {"neighbours": {"B": {"count": 7, "shortest_Å": 2.16, "mean_Å": 2.27}, "Ta": {"count": 5, "shortest_Å": 2.99, "mean_Å": 3.16}}, "charge_e": -0.42, "volume_Å³": 17.8, "moment_μB": 0.0, "atoms_near": "B -0.08 0.79 2.01; B 1.82 -1.08 -0.54; B -1.04 1.50 -1.22; B -2.07 0.19 -0.99; B -1.54 -0.10 1.73; B -1.10 -1.66 -1.19; B 0.60 -1.53 -1.79; B 2.87 0.54 -0.27; Ta 2.25 -0.55 1.89; Ta -2.25 1.93 0.77; B 1.55 1.69 2.04; B 0.02 1.99 -2.37; B -2.11 -1.68 1.54; B -1.90 -2.47 0.05; Ta -1.00 -0.04 -2.99; Ta 2.06 0.37 -2.47; Ta 0.50 -3.28 -0.28"}, "at_the_top": {"neighbours": {"B": {"count": 5, "shortest_Å": 2.14, "mean_Å": 2.24}, "Ta": {"count": 3, "shortest_Å": 2.75, "mean_Å": 2.98}}, "charge_e": -0.55, "volume_Å³": 18.4, "moment_μB": 0.0, "atoms_near": "B -0.87 0.12 1.95; B 2.13 0.17 -0.33; B 0.72 1.11 1.86; B -1.72 0.89 -1.24; B 1.08 -1.91 -0.68; Ta 1.53 -1.20 1.94; B -0.18 -2.08 -1.87; Ta 1.35 -0.20 -2.53; B -0.67 1.41 -2.43; B -2.34 -0.62 1.74; B -2.80 -0.36 -1.08; B 0.80 2.71 1.23; B 2.23 1.77 -1.26; B 2.68 -1.66 -0.24; B -1.83 -2.24 -1.32; Ta -2.95 1.35 0.67; B 0.04 0.25 3.36; Ta -1.71 -0.63 -3.05; B 3.47 -0.44 0.73; Ta 2.96 1.81 0.97"}, "moving_most_across_the_top": "the guest", "at_the_end": {"neighbours": {"B": {"count": 7, "shortest_Å": 2.19, "mean_Å": 2.35}, "Ta": {"count": 6, "shortest_Å": 2.83, "mean_Å": 3.02}}, "charge_e": -0.6, "volume_Å³": 17.8, "moment_μB": 0.0}, "jump_Å": 2.41, "neighbours_left_behind": 9, "other_atoms_that_moved_over_1_Å": [], "band": [[0.0, 0.0], [0.2, -0.01], [0.5, 0.27], [0.9, 0.47], [1.2, 0.39], [1.7, 0.09], [2.0, -0.21], [2.4, -0.58]], "band's_warnings": ["neb_end_point"], "other_bands'_tops_eV": ["0.47"], "moved_with_spin": false, "rise_in_the_cell's_pressure_from_start_to_top_GPa": 0.18, "estimated_change_at_a_relaxed_volume_eV": {"barrier": 0.01}}}], "run_times": ["r²SCAN relaxations and elastic bands in our DFT code, for a hop into a vacancy, 4 runs (119 atoms): 23 to 34 s each on one H200.", "searches for lower electronic states, and single points in r²SCAN, PBEsol and RPBE, in our DFT code, 7 runs (119 to 120 atoms): 860 to 2,400 s each on 16 vCPUs (AMD EPYC).", "a search for paths on the learned potential PET-MAD-S 1.6, 4 runs (119 atoms): 68 to 604 s each on 4 vCPUs (Intel Xeon).", "r²SCAN relaxations and elastic bands in our DFT code, for a hop into a vacancy, 4 runs (119 atoms): 24 to 59 s each on one H100.", "searches for lower electronic states, and single points in r²SCAN, PBEsol and RPBE, in our DFT code, 8 runs (119 to 120 atoms): 30 to 92 s each on one H100.", "r²SCAN relaxations in our DFT code, of a guest on the host's site, 4 runs (120 atoms): 179 to 328 s each on 8 vCPUs (AMD EPYC, AMD EPYC 9755).", "r²SCAN relaxation of an element's crystal in our DFT code, 2 runs (1 atoms): 10 to 21 s each on 8 vCPUs (AMD EPYC).", "PBEsol relaxation of an element's crystal in our DFT code, 2 runs (1 atoms): 7 to 16 s each on 8 vCPUs (AMD EPYC).", "RPBE relaxation of an element's crystal in our DFT code, 2 runs (1 atoms): 7 to 20 s each on 8 vCPUs (AMD EPYC)."]}